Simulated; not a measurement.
{"formula": "Ce2Cr2Si2C", "space_group": "C2/m", "property": "magnetic ground state among collinear orders", "method": {"name": "r²SCAN", "program": "dft", "known_error": "On compounds of Ce, Yb and the actinides in our tests, it told rightly whether a magnet has a net moment or is an antiferromagnet in 29 of 41, and gave moments to 30 of 43 that have no magnetic order. Its competing phases and elements may have used any of our builds. Put on one zero, their energies agreed within 0.13 meV per atom in nine of ten, but about one magnetic run in fifty ended in another state."}, "notes": ["The moments are spins alone, and a site's is that within a sphere whose radius is about 0.4 of its atom's shortest bond.", "r²SCAN leaves the 4f electron of trivalent Ce at the Fermi level, which can make an insulator a metal. A partly filled 4f shell has several states in r²SCAN, and a calculation can end in one that is up to 0.1 eV per atom above the lowest.", "Plain r²SCAN's moments in the antiferromagnetic metals that we tested were about right where the measured ones are large, but 1 to 2 μB too high where those are about 2 μB or less. Plain r²SCAN also gives moments, small or large, to many metals that have no magnetic order.", "The moment on Ce is the spin alone, without the orbital moment, which opposes the spin and is usually larger."], "caution": "Some of these results are doubtful; see the notes after them.", "values": {"magnetic_order": "antiferromagnetic", "kind_of_order_is_decided_in_this_method": true, "net_moment_μB_per_formula_unit": 0.0, "site_moments_μB": {"Ce": [0.75, -0.75], "Cr": [2.13, -2.13], "C": [0.27, -0.27]}, "list_of_orders": [{"order": "the ground state's order (spins opposed in all of the Cr–Cr pairs at 2.96 Å, none at 3.79 Å, all at 5.54 Å, none at 5.57 Å and all of the Ce–Cr pairs at 3.20 Å)", "energy_meV_per_magnetic_atom": -67}, {"order": "spins opposed in all of the Cr–Cr pairs at 2.96 Å, none at 3.79 Å, none at 5.54 Å, none at 5.57 Å and all of the Ce–Cr pairs at 3.20 Å", "energy_meV_per_magnetic_atom": -51}, {"order": "spins opposed in all of the Cr–Cr pairs at 2.96 Å, none at 3.79 Å, all at 5.54 Å, none at 5.57 Å and none of the Ce–Cr pairs at 3.20 Å", "energy_meV_per_magnetic_atom": -48}, {"order": "Ce opposed to Cr (spins opposed in none of the Cr–Cr pairs at 2.96 Å, none at 3.79 Å, none at 5.54 Å, none at 5.57 Å and all of the Ce–Cr pairs at 3.20 Å)", "energy_meV_per_magnetic_atom": 0}]}, "structure": {"cell": {"a": 11.053, "b": 4.058, "c": 7.181, "beta": 128.59}, "sites": [["Ce", "4i", 0.4304, 0, 0.7029], ["Cr", "4i", 0.2018, 0, 0.083], ["Si", "4i", 0.1411, 0, 0.6845], ["C", "2a", 0, 0, 0]], "relaxed_in": "r²SCAN", "starting_structure": "a calculated one, made by putting other elements into a structure from the Materials Project or the Crystallography Open Database and relaxing it with the learned potential PET-OMat"}, "ground_state": {"method": "r²SCAN", "program": "dft", "energy_above_hull_meV_per_atom": 0}, "notes_on_the_results": {"notes": ["By their coarse meshes of k-points, the list's energies can be several meV off.", "Cr spins are opposed in all of the Cr–Cr pairs at 2.87 Å and in none at 3.83 Å. Ce spins are parallel out to 3.74 Å, and opposed in 1/3 of the Ce–Ce pairs at 4.06 Å and in none at 5.37 Å.", "This is the lowest state found from 32 collinear starts. The list's distances and energies, per Ce or Cr atom, are from rougher runs with fewer k-points, on the structure relaxed from parallel spins. With the two compared states relaxed and with the full k-points, this state lies 78 meV per Ce or Cr atom below the state that parallel spins led to. Some spins of a parallel start turned over by themselves, so there is no relaxed parallel state to compare with. The list leaves out further states, from −25 up."]}}